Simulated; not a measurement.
{"property": "binding energies and charge levels of a defect pair", "host": "zinc-blende InP", "formula": "InP", "space_group": "F-43m", "defect": "S on a site of P next to a vacancy of In", "symbol": "S_P–v_In", "method": "The defects' values and the gaps are calculated by DFT, and not measured. The main ones are the hybrid HSE06's, with r²SCAN's beside them where those were obtained. The program is the DFT code (and for some runs version 0.2.0), a plane-wave PAW code, at 420 eV, with one mean-value k-point in each supercell. In every functional the cell is held at r²SCAN's lattice, and the host's sites and the distances between them are r²SCAN's. At each charge r²SCAN relaxed many starts in the small cell (sites, bonds made or broken, spins and random moves), and the best of those in the main cell. HSE06 then relaxed the best few at the charges that might be stable, with further starts where a carrier might settle on one atom. In the main cell the lowest states' energies add r²SCAN's change from that k-point to a 2×2×2 mesh. Charged cells have Kumagai and Oba's correction (Phys. Rev. B 89, 195205), by our own code, with the static permittivity. Band edges are the perfect crystal's in the same functional, a hybrid's from a coarse mesh plus r²SCAN's change to a fine one, and they aren't shifted to the measured gap. As a check of the size, r²SCAN's lowest structures were relaxed again in the large cell. There is no spin–orbit coupling, dispersion term or vibrational energy. Each run's spin is collinear and fixed. Open shells with no net spin were tried only on dangling bonds in a covalent crystal, or where some moments had turned over by themselves. Holes on separate anions were mostly tried only with parallel spins, so their net spin is undecided.", "known_error": "Against 60 measured levels of pairs, most of them in Si and none a deep one in an oxide, this method's HSE06 missed by 0.09 eV on average and by at most 0.42, so close levels or spins may be in the wrong order, and 14 of the 60 came out metastable or at or beyond a band's edge. Against 18 measured binding energies HSE06 missed by 0.21 eV on average and by at most 0.74, nearly always binding too strongly. Other functionals' values weren't checked against measurements. Levels in wide-gap oxides and nitrides are probably less sure, since they move with the share of exact exchange. The large cell moved about 95% of r²SCAN's levels and bindings by 0.09 eV or less, though it tends to move a layered host's further. Searching 61 defects again, with three times the random moves, found a lower state in HSE06 for 5 of them, by 0.2 to 0.5 eV, and at 7 of 183 stable charges.", "definitions": "The two parts are nearest neighbours of their kinds of site, and an interstitial lies beside its partner or on an atom beside it. A binding energy is the separate parts' energy less the pair's, so it's positive where they attract. At a fixed charge the parts share it in the cheapest way that their counted states allow, which may leave a hole (h⁺) or an electron (e⁻) to the crystal. At a given Fermi level each has its own stable charge, and electrons come and go at that level. A neutral defect is the lowest of its neutral state and its charged ones with their carriers given to the crystal, at the band's edge or self-trapped. Each charge has the lowest sites, shape and spin that were found for it, so a level may join states on unlike sites. Levels are thermodynamic. Stable charges, structures and unlabelled values are HSE06's. A level at or just beyond an edge is of a localised state, and may lie inside the real gap, above all where HSE06's is too narrow. Another functional's values are for the same charges, from its own valence band, and may lie outside its own gap. They're left out where no such state was obtained in it, or its lowest isn't counted. A state isn't counted if a carrier has over 30% of its weight spread on the far half of the atoms, so shallow, hydrogen-like levels are missing, and such a donor or acceptor shows as charged across the gap. Nor is one in which the host breaks down at an extreme charge, by joining its anions with more holes than the parts bring or by further atoms leaving their sites, though most that have a milder charge's shape do count, as do most pairs with v_O at +2. Such states weren't searched in full. A state's energy is its cell's less the perfect cell's, with its electrons exchanged at the valence band's top and no reservoir for its atoms. Its nearest atoms are in Å from its middle. An atom's moment is the spin in its share of the cell, which can be a neighbour's dangling bond's. A small v is a vacancy.", "notes_with_values_in_HSE06_unless_they_name_another_method": ["Some of these results are doubtful; see the notes after them."], "band_gap_eV": {"HSE06": 1.35, "r2SCAN": 1.03}, "binding_energies": {"at_fixed_charge": [{"reaction": "S_P(+1) + v_In(0) → S_P–v_In(+1)", "binding_eV": {"HSE06": 0.41, "r2SCAN": 0.47}}, {"reaction": "S_P(+1) + v_In(-1) → S_P–v_In(0)", "binding_eV": {"HSE06": 0.95, "r2SCAN": 0.9, "r2SCAN_in_the_large_cell": 0.91}}, {"reaction": "S_P(+1) + v_In(-2) → S_P–v_In(-1)", "binding_eV": {"HSE06": 1.19, "r2SCAN": 1.13, "r2SCAN_in_the_large_cell": 1.12}}, {"reaction": "S_P(+1) + v_In(-3) → S_P–v_In(-2)", "binding_eV": {"HSE06": 1.41, "r2SCAN": 1.35, "r2SCAN_in_the_large_cell": 1.33}}], "by_fermi_level_in_HSE06": [{"fermi_level": "the valence band's top", "reaction": "S_P(+1) + v_In(0) → S_P–v_In(+1)", "doubt": "Undecided, since in HSE06 it would move by -0.8 eV with the rearranged states that aren't counted.", "binding_eV": {"HSE06": 0.41}}, {"fermi_level": "mid-gap", "reaction": "S_P(+1) + v_In(-2) → S_P–v_In(-1)", "doubt": "Undecided, since in HSE06 it would move by -0.5 eV with the rearranged states that aren't counted.", "binding_eV": {"HSE06": 1.19}}, {"fermi_level": "the conduction band's bottom", "reaction": "S_P(+1) + v_In(-3) → S_P–v_In(-2)", "binding_eV": {"HSE06": 1.41}}], "between_neutral_defects_in_HSE06": {"binding_eV": {"HSE06": 1.67}, "with_their_carriers_in_the_crystal": ["S_P(+1)"]}, "further_apart_in_r2SCAN": {"charge": -2, "about": "Some pairings beyond nearest neighbours, on the nearest pair's kinds of site, each relaxed once at its spin, with no search. A negative energy means that it's bound more strongly.", "pairings": [{"sites_apart_Å": 4.9, "energy_above_the_nearest_pair_eV": {"r2SCAN": 0.61}}]}}, "stable_charges_in_HSE06": [1, 0, -1, -2], "charge_transition_levels": [{"transition": "(+1/0)", "above_valence_band_eV": {"HSE06": 0.08, "r2SCAN": -0.11}, "below_conduction_band_in_HSE06_eV": 1.27}, {"transition": "(0/-1)", "above_valence_band_eV": {"HSE06": 0.4, "r2SCAN": 0.22, "r2SCAN_in_the_large_cell": 0.24}, "below_conduction_band_in_HSE06_eV": 0.95}, {"transition": "(-1/-2)", "above_valence_band_eV": {"HSE06": 0.74, "r2SCAN": 0.47, "r2SCAN_in_the_large_cell": 0.48}, "below_conduction_band_in_HSE06_eV": 0.61}], "levels_at_or_just_beyond_an_edge_in_HSE06": [{"transition": "(+4/+1)", "above_valence_band_eV": {"HSE06": -0.08, "r2SCAN": -0.45}, "below_conduction_band_in_HSE06_eV": 1.43}], "parts_alone": {"S_P": {"stable_charges_in_HSE06": [1], "charge_transition_levels": []}, "v_In": {"stable_charges_in_HSE06": [0, -1, -2, -3], "charge_transition_levels": [{"transition": "(0/-1)", "above_valence_band_eV": {"HSE06": 0.62, "r2SCAN": 0.32, "r2SCAN_in_the_large_cell": 0.33}, "below_conduction_band_in_HSE06_eV": 0.73}, {"transition": "(-1/-2)", "above_valence_band_eV": {"HSE06": 0.64, "r2SCAN": 0.45, "r2SCAN_in_the_large_cell": 0.46}, "below_conduction_band_in_HSE06_eV": 0.71}, {"transition": "(-2/-3)", "above_valence_band_eV": {"HSE06": 0.96, "r2SCAN": 0.7, "r2SCAN_in_the_large_cell": 0.69}, "below_conduction_band_in_HSE06_eV": 0.39}]}}, "states": [{"method": "HSE06, with r²SCAN's change to the finer mesh in its energy", "charge": 4, "stable_for_fermi_levels_eV": null, "net_spin_μB": 0, "structure": "One P lies between the sites, with 1 S at 2.11 Å, 1 P at 2.25 Å and 2 In at 2.86 to 2.97 Å. One S lies between the sites, with 2 P at 2.11 to 2.16 Å. A 4-fold site of In is empty, 1.56 Å from the P and 1.04 Å from the S. A 4-fold site of P is empty, 1.61 Å from the P and 2.45 Å from the S. A 4-fold site of P is empty, 3.72 Å from the P and 2.58 Å from the S. Those two atoms are 2.11 Å apart.", "energy_eV": {"HSE06": 5458.542}, "of_which_Kumagai_Oba_correction_eV": 1.044}, {"method": "HSE06, with r²SCAN's change to the finer mesh in its energy", "charge": 2, "stable_for_fermi_levels_eV": null, "net_spin_μB": 0, "structure": "One P lies between the sites, with 1 P at 2.27 Å and 3 In at 2.52 to 2.60 Å. One S lies on a 4-fold site of P, with 3 In at 2.54 to 2.55 Å. A 4-fold site of In is empty, 3.62 Å from the P and 2.57 Å from the S. A 4-fold site of P is empty, 1.09 Å from the P and 4.19 Å from the S. The two empty sites are 2.56 Å apart. Those two atoms are 5.23 Å apart. Of the host's other atoms, these have drawn apart: P–In from 2.56 to 3.93 Å.", "energy_eV": {"HSE06": 5458.752}, "of_which_Kumagai_Oba_correction_eV": 0.111}, {"method": "HSE06, with r²SCAN's change to the finer mesh in its energy", "charge": 1, "stable_for_fermi_levels_eV": [0.0, 0.08], "net_spin_μB": 1, "structure": "One S lies on a 4-fold site of P, with 3 In at 2.55 Å. A 4-fold site of In is empty, 2.58 Å from the S. Its largest moments, in μB, are 0.78 on P, 0.78 on P and -0.75 on P. With opposed moments it may be a broken-symmetry stand-in, in which case the true spin state and the gaps to other spins may differ.", "energy_eV": {"HSE06": 5458.294}, "of_which_Kumagai_Oba_correction_eV": 0.007, "nearest_atoms": ["S -0.75 0.75 -0.75", "In -2.22 -0.72 -2.23", "In 0.72 2.23 -2.23", "In -2.22 2.23 0.72", "P -0.80 -2.33 2.33", "P 2.33 -2.35 -0.82", "P 2.34 0.83 2.35"], "next_state_found": {"method": "HSE06, with r²SCAN's change to the finer mesh in its energy", "higher_by_eV": {"HSE06": 0.03}, "net_spin_μB": 1, "structure": "One P lies between the sites, with 1 P at 2.28 Å and 2 In at 2.72 to 2.87 Å. One S lies on a 4-fold site of P, with 3 In at 2.53 to 2.54 Å. A 4-fold site of P is empty, 1.50 Å from the P and 4.26 Å from the S. A 4-fold site of In is empty, 1.38 Å from the P and 2.65 Å from the S. The two empty sites are 2.56 Å apart. Those two atoms are 3.66 Å apart. Its largest moments, in μB, are 0.34 on P and 0.27 on P."}}, {"method": "HSE06, with r²SCAN's change to the finer mesh in its energy", "charge": 0, "stable_for_fermi_levels_eV": [0.08, 0.4], "net_spin_μB": 2, "structure": "One S lies on a 4-fold site of P, with 3 In at 2.54 to 2.55 Å. A 4-fold site of In is empty, 2.60 Å from the S. Its largest moments, in μB, are 0.76 on P and 0.76 on P.", "energy_eV": {"HSE06": 5458.378}, "of_which_Kumagai_Oba_correction_eV": 0, "nearest_atoms": ["S 0.75 -0.75 -0.74", "P -2.06 2.06 -0.50", "In 2.22 -2.22 0.71", "In 2.20 0.73 -2.23", "In -0.73 -2.20 -2.23", "P -2.34 -0.79 2.32", "P 0.79 2.34 2.32"], "next_state_found": {"method": "HSE06, with r²SCAN's change to the finer mesh in its energy", "higher_by_eV": {"HSE06": 0.01}, "net_spin_μB": 0, "structure": "One S lies on a 4-fold site of P, with 3 In at 2.54 to 2.55 Å. A 4-fold site of In is empty, 2.60 Å from the S. Its largest moments, in μB, are -0.75 on P and 0.75 on P. With opposed moments it may be a broken-symmetry stand-in, in which case the true spin state and the gaps to other spins may differ."}}, {"method": "HSE06, with r²SCAN's change to the finer mesh in its energy", "charge": -1, "stable_for_fermi_levels_eV": [0.4, 0.74], "net_spin_μB": 1, "structure": "One S lies on a 4-fold site of P, with 3 In at 2.54 to 2.55 Å. A 4-fold site of In is empty, 2.62 Å from the S. Its largest moments, in μB, are 0.76 on P.", "energy_eV": {"HSE06": 5458.782}, "of_which_Kumagai_Oba_correction_eV": 0.159, "nearest_atoms": ["S 0.76 -0.75 -0.75", "P -2.05 2.08 -0.53", "P -2.05 -0.53 2.09", "In 2.19 -2.23 0.73", "In 2.19 0.73 -2.23", "In -0.75 -2.20 -2.21", "P 0.78 2.32 2.33"], "next_state_found": {"method": "HSE06, with r²SCAN's change to the finer mesh in its energy", "higher_by_eV": {"HSE06": 0.14}, "net_spin_μB": 1, "structure": "One S lies on a 4-fold site of P, with 3 In at 2.54 Å. A 4-fold site of In is empty, 2.61 Å from the S. Its largest moments, in μB, are 0.36 on P and 0.33 on P."}}, {"method": "HSE06, with r²SCAN's change to the finer mesh in its energy", "charge": -2, "stable_for_fermi_levels_eV": [0.74, 1.35], "net_spin_μB": 0, "structure": "One S lies on a 4-fold site of P, with 3 In at 2.54 Å. A 4-fold site of In is empty, 2.61 Å from the S.", "energy_eV": {"HSE06": 5459.52}, "of_which_Kumagai_Oba_correction_eV": 0.487, "nearest_atoms": ["S -0.75 -0.75 0.75", "P -0.54 2.05 -2.05", "P 2.06 2.07 0.55", "P 2.06 -0.55 -2.07", "In 0.75 -2.20 2.20", "In -2.20 -2.20 -0.75", "In -2.20 0.75 2.20"]}], "search": {"charges_tried": [-4, -3, -2, -1, 0, 1, 2, 3, 4, 5, 6], "r2SCAN_relaxations_in_the_small_cell": 592, "r2SCAN_relaxations_in_the_main_cell": 117, "HSE06_relaxations": 23}, "host_crystal": {"lattice": "relaxed in r²SCAN", "primitive_cell_Å": ["2.9536 -2.9536 0.0000", "-2.9536 0.0000 -2.9536", "2.9536 2.9536 0.0000"], "atoms_Å": ["In 0.0000 0.0000 0.0000", "P 1.4768 -1.4768 -1.4768"], "static_permittivity_in_r2SCAN_xx_yy_zz": [12.7, 12.7, 12.7], "supercells": {"small": {"atoms": 64, "nearest_image_Å": 11.8}, "main": {"atoms": 216, "nearest_image_Å": 17.7, "matrix": [[-3, -6, -3], [-3, 0, 3], [-3, 0, -3]], "k_point": [0.23, -0.23, -0.25]}, "large": {"atoms": 512, "nearest_image_Å": 23.6}}}, "notes_on_the_results": {"notes_with_values_in_HSE06_unless_they_name_another_method": ["S_P–v_In(+4) is metastable: in r²SCAN the same atoms are 1.54 eV lower as another defect, which isn't counted and wasn't itself searched. There: One P lies on a 4-fold site of In, with 2 P at 2.25 Å and 1 S at 2.27 Å. One S lies 0.35 Å from a 4-fold site of P, with 1 P at 2.27 Å and 3 In at 2.74 to 2.82 Å. A 4-fold site of P is empty, 2.57 Å from the P and 3.99 Å from the S. Those two atoms are 2.27 Å apart.", "S_P–v_In(+4) has more of the host's atoms off their sites than at -2, so its further carriers may be held by the rearranged host as much as by the defect.", "S_P–v_In(+1) is metastable: in r²SCAN the same atoms are 0.25 eV lower as another defect, which isn't counted and wasn't itself searched. There: One P lies 0.54 Å from a 4-fold site of In, with 2 P at 2.21 Å. One S lies on a 4-fold site of P, with 3 In at 2.54 to 2.56 Å and 1 P at 3.21 Å. A 4-fold site of P is empty, 2.47 Å from the P and 4.29 Å from the S. Those two atoms are 3.21 Å apart. Of the host's other atoms, these have drawn together: In–In from 4.18 to 3.19 Å. Its largest moments, in μB, are 0.56 on P.", "S_P–v_In(0) has another spin within 0.1 eV, so its spin is undecided.", "In r²SCAN, at some Fermi levels, the atoms of S_P–v_In are lower as another defect of charge +2, which isn't counted. There: One P lies 0.85 Å from a 4-fold site of In, with 2 P at 2.27 Å and 1 In at 2.92 Å. One S lies on a 4-fold site of P, with 3 In at 2.53 to 2.54 Å. A 4-fold site of P is empty, 2.06 Å from the P and 4.29 Å from the S. Those two atoms are 3.47 Å apart.", "S_P–v_In(+2) has a state in which atoms of the host have joined or left their sites, which isn't counted, whether the host or a guest holds the further holes. It would lie under the less positive charges for a Fermi level below 0.13 eV.", "S_P–v_In(+4) has a state in which atoms of the host have joined or left their sites, which isn't counted, whether the host or a guest holds the further holes. It would lie under the less positive charges for a Fermi level below 0.14 eV.", "v_In(0) is metastable: in r²SCAN the same atoms are 0.75 eV lower as another defect, which isn't counted and wasn't itself searched. There: One P lies on a 4-fold site of In, with 3 P at 2.27 to 2.28 Å. A 4-fold site of P is empty, 2.61 Å from the P. Of the host's other atoms, these have drawn together: In–In from 4.18 to 3.20 Å and In–In from 4.18 to 3.20 Å. Its largest moments, in μB, are 0.21 on In and 0.21 on In.", "v_In(0) has more of the host's atoms off their sites than at -3, so its further carriers may be held by the rearranged host as much as by the defect.", "v_In(-1) has another spin within 0.1 eV, so its spin is undecided.", "In r²SCAN, at some Fermi levels, the atoms of v_In are lower as another defect of charge +1, which isn't counted. There: One P lies on a 4-fold site of In, with 3 P at 2.27 Å. A 4-fold site of P is empty, 2.64 Å from the P.", "v_In(+1) has a state in which atoms of the host have joined or left their sites to take the further holes, which isn't counted. It would lie under the less positive charges for a Fermi level below 0.85 eV."]}, "run_times": ["search of many r²SCAN relaxations, four at a time, in the small cell, 16 runs (63 to 64 atoms): 807 to 2,163 s each on 16 vCPUs (AMD EPYC).", "r²SCAN relaxation, in the main cell, 119 runs: 4 to 18 s each on one H100.", "HSE06 band edges, in the primitive cell (2 atoms): 10 s on 32 vCPUs (AMD EPYC).", "r²SCAN band edges, in the primitive cell, 2 runs (2 atoms): 5 to 24 s each on 32 vCPUs (AMD EPYC).", "HSE06 relaxation, in the main cell, 24 runs: 12 to 3,681 s each on one H100.", "r²SCAN single point, in the main cell on 2×2×2 k-points, 37 runs: 8 to 21 s each on one H100.", "r²SCAN single point, in the main cell, 13 runs: 4 to 7 s each on one H100.", "r²SCAN relaxation, in the large cell, 6 runs: 12 to 42 s each on one H100."]}